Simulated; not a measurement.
{"formula": "CaCu2O4", "space_group": "I4_1/a", "property": "point defect", "of": {"defect": "Li on Ca's site"}, "method": {"name": "HSE06 supercell at one k-point, with the atoms held where r²SCAN left them after a search in PBEsol, and corrected for its size", "program": "VASP 6.6.1, with our DFT code for the band gap and the permittivities, our DFT code for the search for higher spins, and pydefect 0.10.1 for the correction", "known_error": "Only two deep acceptors' levels were checked, which were 0.06 and 0.13 eV deeper than measured."}, "notes": ["Charges from +3 to −1 were calculated, in a supercell of 84 atoms whose images lie 10.2 Å apart. There, at one mean-value k-point, away from Γ, VASP relaxed 14 defect structures with PBEsol, and then, with r²SCAN, the best at each charge that the defect held. A relaxation stops, often at its first step in the second functional, once it is predicted to gain under 4 meV more in the first or 8 meV in the second, and that gain is counted. One that runs out of steps may have up to 50 meV left. The size correction (after Kumagai and Oba) uses a static permittivity of 10.1 to 14.5 by axis.", "This Li has no valence electron left to give once the defect's charge is −1, so at +1 the further holes are on the host's atoms. Only the nearest neighbours are listed, so longer bonds may be left out.", "The remaining notes are on the crystal's structure and ground state.", "In our tests on oxides and fluorides of Cu or Ag that is beyond divalent, the gap in r²SCAN was typically 45 to 65% narrower than HSE06's, which may itself be too wide."], "caution": "Some of these results are doubtful; see the notes after them.", "structure": {"origin_choice": 2, "cell": {"a": 5.706, "c": 9.391}, "sites": [["Ca", "4a", 0, 0.25, 0.125], ["Cu", "8d", 0, 0, 0.5], ["O", "16f", 0.1423, 0.0246, 0.3257]], "relaxed_in": "r²SCAN", "starting_structure": "a calculated one from the Materials Project"}, "values": {"host_band_gap_eV": 2.27, "stable_charges": [1, -1], "further_charges_may_be_stable": true, "transition_levels": [{"charges": "+1/-1", "above_valence_band_eV": 0.72, "below_conduction_band_eV": 1.55}]}, "ground_state": {"method": "r²SCAN", "program": "our DFT code", "energy_above_hull_meV_per_atom": 0, "magnetic_order": "none"}, "notes_on_the_results": {"notes": ["VASP then ran HSE06 on four of the defect's structures and on the perfect cell, with the atoms held. Those are the states that were stable in r²SCAN or might become so, and the hybrid hasn't tested any other charge. The valence-band top is the perfect cell's highest level, moved by r²SCAN's step from its k-point to the true top, and the gap of 2.3 eV is HSE06's by our DFT code.", "As the Fermi level rises through the gap, the defect's charge goes from +1 to −1. (+1/−1) lies 0.72 eV above the valence-band top and 1.55 eV below the conduction-band bottom. It takes more than one electron at once, but there the charge 0 lies 0.02 eV higher, so near that a negative U isn't shown.", "Counting from the valence-band top, the study from r²SCAN's energies, in the same gap, has (+1/−1) at 0.71 eV.", "At a charge of −1, it has 8 O at 2.37 to 2.47 Å, where Ca had 8 O at 2.42 to 2.46 Å. At a charge of +1, it has 8 O at 2.03 to 2.58 Å, where Ca had 8 O at 2.42 to 2.46 Å, and lies 0.4 Å off the site, and one O atom has moved 0.8 Å off its site, and two O have formed a bond of 1.46 Å.", "Where a closed shell's last filled and first empty orbitals lay close in energy and were at least partly localised, our DFT code relaxed it in r²SCAN both without spin and as a triplet. For the charge of +1, where they lay 0.43 eV apart, the triplet lies 1.31 eV higher than the closed shell once the spread carriers have moved with the band edges (0.31 eV higher before). Our DFT code then ran HSE06 on both spins, each held at its own structure in r²SCAN. In HSE06 the triplet at +1 is 0.36 eV higher than the closed shell. At the closed shell's structure instead, the triplet lies 0.51 eV higher than the closed shell. No state with opposed spins and no net moment was sought.", "At a charge of +1, HSE06 leaves a force of 1.5 eV/Å, net of any in the perfect cell, on an atom, so that state might gain up to some tenths of an eV by relaxing.", "The remaining notes are on the crystal's structure and ground state.", "Learned potentials relaxed some other structures of this formula and put them higher, and DFT didn't calculate them, so one may still be lower."]}, "run_times": {"this_property": ["Our DFT code, r²SCAN single point (14 atoms, 4×4×4 k-mesh): 4 s on 4 vCPUs (AMD EPYC 9R45).", "Our DFT code, HSE06 single point with band energies (14 atoms, 5×5×5 k-mesh, bands at 2 k-points): 71 s on 16 vCPUs (AMD EPYC).", "Our DFT code, r²SCAN single point with band energies (14 atoms, 5×5×5 k-mesh, bands at 4 k-points): 27 s on 4 vCPUs (AMD EPYC 7571).", "Our DFT code, r²SCAN DFPT Γ-point phonons, permittivity and Born charges with their ground state (14 atoms, 144 k-points, further k-points of its own for the field's response): 92 s on 16 vCPUs (AMD EPYC).", "pydefect, finite-size charge corrections, 27 runs: 1 to 3 s each on 4 vCPUs, summing to 59 s.", "Our DFT code, r²SCAN relaxation of a supercell's atoms, to compare its spins, 2 runs (84 atoms, 1 k-point): 2.3 min (2 steps) and 7.1 min (spin-polarised, 3 steps) on 4 vCPUs (Intel Xeon).", "Our DFT code, HSE06 single point of a supercell, to compare its spins, 3 runs (84 atoms, 1 k-point): from 3.4 min to 22 min (spin-polarised) on 4 vCPUs (Intel Xeon), summing to 33 min.", "Its runs, timed or not, include those on the perfect crystal, and the semilocal search for the defect's structures."]}}